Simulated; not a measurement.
{"series": "Ti(Cp)* → Ti* + (Cp)* (Cp is cyclopentadienyl, C5H5), on the clean faces of conductors", "what_changes": "the face", "about": "These values are gathered from the members' own records, and the series may have further members that aren't given here. A pair of members is compared in the methods that have both. The methods disagree on it if two put it in opposite orders, each by more than any stated margin, and it's otherwise too close to tell if one is within that margin. Signs are counted likewise. A percentage is null where the mean size is within the margin. Agreement between methods doesn't show that they're right.", "quantities": [{"quantity": "the reaction's energy, in eV", "methods_and_checks": ["Plane-wave PAW DFT. rev-vdW-DF2 made the structures and vibrations, from starts that learned potentials proposed, and r²SCAN+rVV10, optB88-vdW and RPBE are single points on those structures. optB88-vdW is close kin to rev-vdW-DF2, so their agreement shows little, and RPBE has no dispersion, so it binds large fragments too weakly. A star marks what is adsorbed. Each fragment is alone in its cell on a clean face, where a film that grows is crowded and rough. Energies are electronic, with no zero-point energy unless they say so. Against 9 binding energies of H, O and small molecules on Ru, Rh and Ir, derived from measurements, the mean absolute error was 0.33 eV (29% of the mean size) in rev-vdW-DF2, 0.49 (43%) in r²SCAN+rVV10, 0.33 (29%) in optB88-vdW and 0.29 (25%) in RPBE. In rev-vdW-DF2, all of them were too strong. RPBE's error is mostly that of NH₃ and two alkanes, which it binds too weakly or not at all. In rev-vdW-DF2, 7 differences between them of over 0.2 eV (0.61 on average) were 25% off, and 100% had the right sign. So rev-vdW-DF2 missed our pass mark (0.2 eV and 25%, with differences under 50% off and 85% right in sign). Trends between faces are barely tested. No measured case had a halogen, a precursor or a large ligand, or was on Mo or a compound. In all 26 whole reactions that were checked against tabulated enthalpies (of metal halides, carbonyls and RuO₄), all four methods put the way from the gaseous precursor to the film too far uphill, by a mean 1.6 to 1.9 eV a molecule (47% to 57% of the mean size). Their spread doesn't show this error, and how it's shared among the steps is unknown."], "members": [{"member": "Al₃Ti(110)", "rev-vdW-DF2": 2.01, "r²SCAN+rVV10": 2.22, "optB88-vdW": 1.97, "RPBE": 2.13}, {"member": "C49-TiSi₂(021)", "rev-vdW-DF2": 1.97, "r²SCAN+rVV10": 2.03, "optB88-vdW": 1.97, "RPBE": 2.16}, {"member": "C54-TiSi₂(111)", "note": "(Cp)* moves an atom of the slab by 1.39 Å, so it doesn't simply lie on the face as that was cut.", "rev-vdW-DF2": 1.96, "r²SCAN+rVV10": 1.98, "optB88-vdW": 1.85, "RPBE": 2.0}, {"member": "C54-TiSi₂(131)", "rev-vdW-DF2": 0.65, "r²SCAN+rVV10": 0.88, "optB88-vdW": 0.68, "RPBE": 0.89}, {"member": "TiN(100)", "rev-vdW-DF2": 1.67, "r²SCAN+rVV10": 2.02, "optB88-vdW": 1.63, "RPBE": 2.39}, {"member": "TiSi(210)", "rev-vdW-DF2": 1.51, "r²SCAN+rVV10": 1.7, "optB88-vdW": 1.48, "RPBE": 1.68}, {"member": "Ti₅Si₃(0001)", "note": "Ti(Cp)* has no spin in r²SCAN+rVV10, which would make the slab a stronger magnet. Its energy includes rev-vdW-DF2's change with spin less the clean slab's, of -0.05 eV. Ti* has no spin in r²SCAN+rVV10, which would make the slab a stronger magnet. Its energy includes rev-vdW-DF2's change with spin less the clean slab's, of -0.09 eV. (Cp)* has no spin in r²SCAN+rVV10, which would make the slab a stronger magnet. Its energy includes rev-vdW-DF2's change with spin less the clean slab's, of -0.02 eV. (Cp)* had the program's warning on its electronic state: unconfirmed state.", "rev-vdW-DF2": 0.49, "r²SCAN+rVV10": 0.65, "optB88-vdW": 0.61, "RPBE": 1.07}, {"member": "γ-TiAl(110)", "note": "Ti(Cp)* has a moment, but r²SCAN+rVV10 would make the whole slab a magnet. So that method ran without spin, and its energy includes rev-vdW-DF2's change with spin, of -0.03 eV. Ti* has a moment, but r²SCAN+rVV10 would make the whole slab a magnet. So that method ran without spin, and its energy includes rev-vdW-DF2's change with spin, of -0.03 eV.", "rev-vdW-DF2": 2.11, "r²SCAN+rVV10": 2.33, "optB88-vdW": 2.08, "RPBE": 2.16}], "agreement": {"margin": 0.05, "all methods but RPBE": {"on_each_member's_sign": {"agree": 8, "disagree": 0}, "on_each_pair's_order": {"agree": 23, "disagree": 0, "too_close_to_tell": 5}}, "all methods": {"on_each_member's_sign": {"agree": 8, "disagree": 0}, "on_each_pair's_order": {"agree": 18, "disagree": 5, "too_close_to_tell": 5}}, "r²SCAN+rVV10 against rev-vdW-DF2": {"on_each_member's_sign": {"agree": 8, "disagree": 0}, "on_each_pair's_order": {"agree": 23, "disagree": 0, "too_close_to_tell": 5}, "mean_difference": 0.18, "mean_absolute_difference_as_percent_of_the_mean_size": 11.6, "mean_absolute_difference_in_changes_between_members_as_percent_of_their_mean_size": 17.0}, "optB88-vdW against rev-vdW-DF2": {"on_each_member's_sign": {"agree": 8, "disagree": 0}, "on_each_pair's_order": {"agree": 25, "disagree": 0, "too_close_to_tell": 3}, "mean_difference": -0.0125, "mean_absolute_difference_as_percent_of_the_mean_size": 3.2, "mean_absolute_difference_in_changes_between_members_as_percent_of_their_mean_size": 10.5}, "RPBE against rev-vdW-DF2": {"on_each_member's_sign": {"agree": 8, "disagree": 0}, "on_each_pair's_order": {"agree": 18, "disagree": 5, "too_close_to_tell": 5}, "mean_difference": 0.264, "mean_absolute_difference_as_percent_of_the_mean_size": 17.1, "mean_absolute_difference_in_changes_between_members_as_percent_of_their_mean_size": 39.3}}}, {"quantity": "the barrier, as the rise from the reactants to the highest of them, the top and the products, in eV", "methods_and_checks": ["Plane-wave PAW DFT. rev-vdW-DF2 made the structures and vibrations, from starts that learned potentials proposed, and r²SCAN+rVV10, optB88-vdW and RPBE are single points on those structures. optB88-vdW is close kin to rev-vdW-DF2, so their agreement shows little, and RPBE has no dispersion, so it binds large fragments too weakly. A star marks what is adsorbed. Each fragment is alone in its cell on a clean face, where a film that grows is crowded and rough. Energies are electronic, with no zero-point energy unless they say so. Against 15 barriers of small molecules on Ru, Rh, Ir and NiAl, derived from measurements (three are those of functionals that match molecular beams, one of them RPBE), the mean absolute error was 0.41 eV (46% of the mean size) in rev-vdW-DF2, 0.50 (55%) in r²SCAN+rVV10, 0.35 (39%) in optB88-vdW and 0.16 (18%) in RPBE. On average rev-vdW-DF2 put the 7 from the gas 0.56 eV (77%) too low, the 5 splittings on the surface 0.29 eV (31%) too low and the 3 recombinations 0.28 eV (22%) too high. In rev-vdW-DF2, 29 differences between them of over 0.2 eV (0.87 on average) were 58% off, and 86% had the right sign. So rev-vdW-DF2 missed our pass mark (0.2 eV and 25%, with differences under 50% off and 85% right in sign). RPBE met it. Trends between faces are barely tested. No measured case had a halogen, a precursor or a large ligand, or was on Mo or a silicide. In all 26 whole reactions that were checked against tabulated enthalpies (of metal halides, carbonyls and RuO₄), all four methods put the way from the gaseous precursor to the film too far uphill, by a mean 1.6 to 1.9 eV a molecule (47% to 57% of the mean size). Their spread doesn't show this error, and how it's shared among the steps is unknown."], "members": [{"member": "Al₃Ti(110)", "rev-vdW-DF2": 2.42, "r²SCAN+rVV10": 2.59, "optB88-vdW": 2.39, "RPBE": 2.53}, {"member": "C49-TiSi₂(021)", "note": "On the lowest proposed path DFT found no saddle, and its products relaxed straight back to the reactants. The path may rise further, so the barrier is a lower bound for it.", "rev-vdW-DF2": 2.37, "r²SCAN+rVV10": 2.47, "optB88-vdW": 2.34, "RPBE": 2.16}, {"member": "C54-TiSi₂(111)", "note": "(Cp)* moves an atom of the slab by 1.39 Å, so it doesn't simply lie on the face as that was cut.", "rev-vdW-DF2": 2.32, "r²SCAN+rVV10": 2.35, "optB88-vdW": 2.29, "RPBE": 2.38}, {"member": "C54-TiSi₂(131)", "rev-vdW-DF2": 1.71, "r²SCAN+rVV10": 1.93, "optB88-vdW": 1.67, "RPBE": 1.84}, {"member": "TiN(100)", "note": "On a rigid slab the saddle has no imaginary mode, so its lowest one is left out of the rates.", "rev-vdW-DF2": 1.71, "r²SCAN+rVV10": 2.02, "optB88-vdW": 1.66, "RPBE": 2.39}, {"member": "TiSi(210)", "note": "The reactants are still whole on both sides of this saddle, so it only changes how they're bound. ", "rev-vdW-DF2": 1.9, "r²SCAN+rVV10": 2.04, "optB88-vdW": 1.82, "RPBE": 2.04}, {"member": "Ti₅Si₃(0001)", "note": "Ti(Cp)* has no spin in r²SCAN+rVV10, which would make the slab a stronger magnet. Its energy includes rev-vdW-DF2's change with spin less the clean slab's, of -0.05 eV. Ti* has no spin in r²SCAN+rVV10, which would make the slab a stronger magnet. Its energy includes rev-vdW-DF2's change with spin less the clean slab's, of -0.09 eV. (Cp)* has no spin in r²SCAN+rVV10, which would make the slab a stronger magnet. Its energy includes rev-vdW-DF2's change with spin less the clean slab's, of -0.02 eV. (Cp)* had the program's warning on its electronic state: unconfirmed state. The top has no spin in r²SCAN+rVV10, which would make the slab a stronger magnet. Its energy includes rev-vdW-DF2's change with spin less the clean slab's, of -0.09 eV.", "rev-vdW-DF2": 1.3, "r²SCAN+rVV10": 1.46, "optB88-vdW": 1.35, "RPBE": 1.82}, {"member": "γ-TiAl(110)", "note": "Ti(Cp)* has a moment, but r²SCAN+rVV10 would make the whole slab a magnet. So that method ran without spin, and its energy includes rev-vdW-DF2's change with spin, of -0.03 eV. Ti* has a moment, but r²SCAN+rVV10 would make the whole slab a magnet. So that method ran without spin, and its energy includes rev-vdW-DF2's change with spin, of -0.03 eV. The top has a moment, but r²SCAN+rVV10 would make the whole slab a magnet. So that method ran without spin, and its energy includes rev-vdW-DF2's change with spin, of -0.04 eV.", "rev-vdW-DF2": 2.44, "r²SCAN+rVV10": 2.72, "optB88-vdW": 2.39, "RPBE": 2.5}], "agreement": {"margin": 0.05, "all methods but RPBE": {"on_each_member's_sign": {"agree": 8, "disagree": 0}, "on_each_pair's_order": {"agree": 22, "disagree": 0, "too_close_to_tell": 6}}, "all methods": {"on_each_member's_sign": {"agree": 8, "disagree": 0}, "on_each_pair's_order": {"agree": 19, "disagree": 3, "too_close_to_tell": 6}}, "r²SCAN+rVV10 against rev-vdW-DF2": {"on_each_member's_sign": {"agree": 8, "disagree": 0}, "on_each_pair's_order": {"agree": 23, "disagree": 0, "too_close_to_tell": 5}, "mean_difference": 0.176, "mean_absolute_difference_as_percent_of_the_mean_size": 8.7, "mean_absolute_difference_in_changes_between_members_as_percent_of_their_mean_size": 22.3}, "optB88-vdW against rev-vdW-DF2": {"on_each_member's_sign": {"agree": 8, "disagree": 0}, "on_each_pair's_order": {"agree": 23, "disagree": 0, "too_close_to_tell": 5}, "mean_difference": -0.0325, "mean_absolute_difference_as_percent_of_the_mean_size": 2.2, "mean_absolute_difference_in_changes_between_members_as_percent_of_their_mean_size": 7.8}, "RPBE against rev-vdW-DF2": {"on_each_member's_sign": {"agree": 8, "disagree": 0}, "on_each_pair's_order": {"agree": 20, "disagree": 2, "too_close_to_tell": 6}, "mean_difference": 0.186, "mean_absolute_difference_as_percent_of_the_mean_size": 11.8, "mean_absolute_difference_in_changes_between_members_as_percent_of_their_mean_size": 63.1}}}]}